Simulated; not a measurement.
{"formula": "Y6SiP2S3", "space_group": "C2/m", "property": "plasma frequency and Fermi velocity", "method": {"name": "r²SCAN", "program": "The DFT code and BoltzTraP2 26.3.1", "known_error": "In our tests on 28 metals, its plasma frequencies missed the measured ones by 13% in the median and were mostly too high, most of all in the magnets Fe and FeSn, at 1.7 and 2.6 times the measured."}, "notes": ["BoltzTraP2 interpolated the bands from 614 irreducible k-points. The sums over the Fermi surface are at 300 K, without spin–orbit coupling. The plasma frequency is Drude's, unscreened. All electrons are taken to have one mean free path λ, which isn't calculated. Correlations that make electrons heavier are left out."], "values": {"plasma_frequency_eV": 4.26, "rms_fermi_velocity_1e5_m_per_s": 7.91, "resistivity_times_mean_free_path_1e-16_ohm_m2": 22.0, "lowest_plasma_frequency_eV": 4.09, "highest_plasma_frequency_eV": 4.36, "resistivity_times_mean_free_path_along_best_axis_1e-16_ohm_m2": 20.6, "resistivity_times_mean_free_path_along_worst_axis_1e-16_ohm_m2": 24.0}, "structure": {"cell": {"a": 17.414, "b": 3.991, "c": 7.991, "beta": 103.23}, "sites": [["Y", "4i", 0.165, 0, 0.0877], ["Y", "4i", 0.1689, 0, 0.5785], ["Y", "4i", 0.4986, 0, 0.7527], ["Si", "2a", 0, 0, 0], ["P", "4i", 0.3326, 0, 0.6651], ["S", "2c", 0, 0, 0.5], ["S", "4i", 0.3323, 0, 0.1679]], "relaxed_in": "r²SCAN", "starting_structure": "a calculated one from the Alexandria database"}, "ground_state": {"method": "r²SCAN", "program": "dft", "energy_above_hull_meV_per_atom": 12, "magnetic_order": "none"}, "notes_on_the_results": {"notes": ["The plasma frequency is 4.36 eV at 22° from [101], 4.34 along b and 4.09 at 19° from [10−1], with a root mean square of 4.26. On their own k-mesh, these sums have 0.25 states per eV and atom at the Fermi level.", "The resistivity times λ is 20.6 × 10⁻¹⁶ Ω m² along b, 21.6 at 24° from the normal to the ab plane and 24.0 at 2° from [10−1], with a harmonic mean of 22.0."]}, "run_times": {"this_property": ["r²SCAN single point with band energies, 5 runs (12 atoms, 200 k-points): from 11 s (bands at 82 k-points) to 23 s (bands at 614 k-points) on 16 vCPUs (AMD EPYC), summing to 82 s.", "BoltzTraP2, band interpolation and Boltzmann transport, 3 runs (12 atoms, 3 bands): from 4 s (82 irreducible k-points) to 5 s (262 irreducible k-points) on 4 vCPUs (AMD EPYC), summing to 13 s.", "Together these used 23 vCPU-minutes."]}}